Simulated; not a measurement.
{"formula": "Ge3Sb4O12", "space_group": "I-43d", "property": "lattice thermal conductivity", "of": {"temperature_K": 300}, "method": {"name": "the phonons' Boltzmann equation with three-phonon, four-phonon and isotope scattering, and wave-like tunnelling between branches, on forces from r²SCAN", "program": "The DFT code, phono3py 4.13 and FourPhonon 1.3, with our own scripts for the force constants and the isotopes' scattering", "known_error": "In our test of r²SCAN near 300 K on 44 crystals that are bonded in three dimensions, it lay typically 13% above single crystals' measured values and 50% above polycrystals', and one in ten was off by a factor of 2. Our tests used an earlier version of our scripts."}, "notes": ["The crystal is taken as perfectly ordered, and any mixing of its elements on one kind of site, as in a solid solution, would usually lower the conductivity, and greatly if their masses differ widely.", "The conductivity is a mean over directions, for the perfect lattice as it is at 0 K, whether or not that survives to this temperature.", "The force constants were fitted to the forces in 38 randomly displaced supercells, with Born charges found by perturbation theory with r²SCAN.", "The strongest bonds set the cubic forces' share, which says little of a loosely held atom.", "The carriers' medians are weighted by the heat that each mode carries, and that of the free path needn't be the product of the other two. These medians follow whichever modes still carry the heat, so more scattering can raise them.", "Branches are counted from the lowest at each wavevector.", "The phonons' mesh has 125 wavevectors, and a listed mode's share of the heat is that of all its equivalent wavevectors together. The modes nearest Γ also stand for the longer waves that the mesh misses, so their shares, and those of the lowest frequencies, depend on the mesh.", "Tunnelling between branches is in the conductivity, and is left out of the shares of the heat and of the medians.", "The grains' walls are taken to scatter every phonon.", "Wavevectors q are in the reciprocal axes of the conventional cell.", "The values leave out spin–orbit coupling.", "The remaining notes are on the crystal's structure and ground state.", "The gap in r²SCAN is typically 20 to 30% too narrow, by our tests."], "values": {"conductivity_W_per_m_K": 2.7, "isotopically_pure_conductivity_W_per_m_K": 2.7, "conductivity_in_100_nm_grains_W_per_m_K": 1.8, "frequency_below_which_heat_is_carried_in_100_nm_grains_cm-1": {"50%": 39, "90%": 142}, "percent_of_heat_by_the_lowest_three_branches_in_100_nm_grains": 71, "lattice_thermal_diffusivity_mm2_per_s": 1.3, "isochoric_heat_capacity_MJ_per_m3_K": 2.05, "heat_carriers": {"median_free_path_nm": null, "median_speed_km_per_s": 2.3, "median_lifetime_ps": null, "percent_of_heat_capacity_that_carries_half_the_heat": null}, "frequency_below_which_heat_is_carried_cm-1": {"50%": 34, "90%": 101}, "percent_of_heat_by_frequency_cm-1": {"0 to 40": 66, "40 to 60": 17, "60 to 80": 4, "80 to 100": 3, "100 to 120": 2, "120 to 140": 2, "140 to 160": 1, "160 to 180": 1, "over 180": 4}, "percent_of_heat_by_branch": {"1": 29, "2": 33, "3": 21, "4": 1, "5": 0, "6": 0, "7 to 114": 16}, "modes_that_carry_the_most_heat": [{"branch": 2, "at": "q = (1/5, 1/5, 0)", "equivalent_wavevectors": 12, "frequency_cm-1": 25, "speed_km_per_s": 2.7, "lifetime_ps": null, "percent_of_heat": null}, {"branch": 1, "at": "q = (1/5, 1/5, 0)", "equivalent_wavevectors": 12, "frequency_cm-1": 22, "speed_km_per_s": 2.4, "lifetime_ps": null, "percent_of_heat": null}, {"branch": 3, "at": "q = (1/5, 1/5, 0)", "equivalent_wavevectors": 12, "frequency_cm-1": 35, "speed_km_per_s": 3.4, "lifetime_ps": null, "percent_of_heat": null}, {"branch": 2, "at": "q = (2/5, 1/5, 1/5)", "equivalent_wavevectors": 24, "frequency_cm-1": 38, "speed_km_per_s": 2.1, "lifetime_ps": null, "percent_of_heat": null}, {"branch": 3, "at": "q = (2/5, 1/5, 1/5)", "equivalent_wavevectors": 24, "frequency_cm-1": 56, "speed_km_per_s": 2.6, "lifetime_ps": null, "percent_of_heat": null}, {"branch": 1, "at": "q = (2/5, 1/5, 1/5)", "equivalent_wavevectors": 24, "frequency_cm-1": 37, "speed_km_per_s": 1.8, "lifetime_ps": null, "percent_of_heat": null}, {"branch": 1, "at": "q = (2/5, 0, 0)", "equivalent_wavevectors": 6, "frequency_cm-1": 33, "speed_km_per_s": 2.3, "lifetime_ps": null, "percent_of_heat": null}, {"branch": 2, "at": "q = (2/5, 0, 0)", "equivalent_wavevectors": 6, "frequency_cm-1": 33, "speed_km_per_s": 2.3, "lifetime_ps": null, "percent_of_heat": null}], "heat_capacity_weighted_anharmonic_linewidth_percent_of_frequency": 2.4, "cubic_forces_at_classical_thermal_displacements_percent_of_harmonic": 16, "four_phonon_percent_of_heat_carrying_phonons_scattering": 7, "tunnelling_percent_of_conductivity": 16}, "structure": {"cell": {"a": 10.553}, "sites": [["Ge", "12a", 0.375, 0, 0.25], ["Sb", "16c", 0.0979, 0.0979, 0.0979], ["O", "48e", 0.0337, 0.1189, 0.6786]], "relaxed_in": "r²SCAN", "starting_structure": "a calculated one from the Materials Project"}, "ground_state": {"method": "r²SCAN", "program": "dft", "energy_above_hull_meV_per_atom": 8, "magnetic_order": "none"}, "notes_on_the_results": {"notes": ["The isotopes' scattering is by Tamura's formula, with each atom's density of modes from our own sum over 8,771 wavevectors, in place of phono3py's widths. The Boltzmann equation's time includes two further solutions that were made as checks.", "The conductivity may not be converged, since in the relaxation-time approximation it changes by 11% between a coarser mesh of phonons and this one.", "In a piezoelectric crystal single modes' lifetimes are sensitive to the dynamical quadrupoles, which are left out. So the listed modes have no lifetimes or shares of the heat, and only the speed is given for the carriers.", "The conductivity would be 7% higher without four-phonon scattering, and unchanged in the relaxation-time approximation.", "Our own correction for the longest sound waves, which phono3py's mesh samples poorly, gives 20% of the conductivity.", "Tunnelling isn't calculated again for the mean values without four-phonon scattering, with one isotope of each element and in grains, but is held at 0.42 W/(m K).", "By the fitted force constants, the lowest optical mode at Γ is 65 cm⁻¹, with 60% of its kinetic energy on Sb, 26% on O and 14% on Ge; and the lowest mode of the waves that double the cell, at N, is 48 cm⁻¹, moving the atoms mostly across the wavevector, with 62% of its kinetic energy on Sb, 19% on O and 18% on Ge.", "A separate calculation of its harmonic spectrum, by frozen waves, found no imaginary mode at its own wavevectors."]}, "run_times": {"this_property": ["Drawing of randomly displaced supercells: 3 s on 4 vCPUs (AMD EPYC).", "r²SCAN single point, 42 runs: from 17 s (114 atoms, 2 k-points) to 68 s (190 atoms, 4 k-points) on 16 vCPUs (AMD EPYC), summing to 23 min.", "r²SCAN DFPT permittivity and Born charges with their ground state (38 atoms, 3×3×3 k-mesh, further k-points of its own for the field's response): 40 s on 16 vCPUs (AMD EPYC).", "phono3py and FourPhonon, phonon Boltzmann transport with three-phonon scattering and randomly sampled four-phonon processes, after a fit of force constants to given forces (38 atoms, 125 three-phonon q-points): 4.0 min on 16 vCPUs (Intel Xeon).", "Together these used 7.3 vCPU-hours."]}}